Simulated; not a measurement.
{"formula": "SrBiSe2F", "space_group": "P4/nmm", "property": "refractive index and optical absorption", "method": {"name": "r²SCAN+rVV10 by independent particles, moved to HSE06's gap, without excitons, local fields, phonons or spin–orbit coupling", "program": "dft", "known_error": "In our test on PbTe, whose gap spin–orbit coupling nearly closes, this method falsely made it a solar cell of 28% efficiency."}, "notes": ["Local fields would lower the index and the absorption most for light polarised perpendicular to its layers. In our tests on four layered semiconductors, that index less the one within the layers was 0.2 to 0.6 too high, so a large birefringence may be half the real one, and a small one many times too small or of the wrong sign. If p, d or f levels of Bi form a band edge, spin–orbit coupling mixes them, which can shrink the spread between polarisations.", "The onsets share the error of HSE06's gap. In our tests on 56 compounds of Tl, Pb or Bi, HSE06 without spin–orbit coupling missed the measured gap by 0.5 eV on average, and was usually too wide.", "Coordinates of k are in the reciprocal axes of the conventional cell.", "The remaining notes are on the crystal's structure and ground state.", "The ground state's two gaps alone don't show whether spin–orbit coupling has inverted the bands.", "Without spin–orbit coupling, the gap in r²SCAN+rVV10 of a compound of Pb, Bi or Po can be far wider than the real one, as it is in PbTe and Bi₂Te₃.", "With spin–orbit coupling a gap in r²SCAN+rVV10 is usually too narrow, unless the bands are inverted, so it needn't be nearer the real one than the gap without."], "caution": "Some of these results are doubtful; see the notes after them.", "values": {"refractive_index_at_long_wavelengths": 3.68, "electronic_permittivity": 13.6, "refractive_index_at_589_nm": 3.12, "birefringence_at_long_wavelengths": 1.321, "birefringence_at_589_nm": 0.001, "abbe_number": null, "onset_of_direct_absorption_at_1_per_μm_eV": 1.0, "onset_above_band_gap_eV": 0.0, "onset_of_direct_absorption_at_10_per_μm_eV": 1.42, "direct_absorption_at_589_nm_per_μm": 61, "efficiency_of_an_ideal_solar_cell_0.5_μm_thick_by_direct_absorption_percent": 31.3}, "structure": {"origin_choice": 2, "cell": {"a": 4.143, "c": 14.498}, "sites": [["Sr", "2c", 0.25, 0.25, 0.0959], ["Bi", "2c", 0.25, 0.25, 0.6334], ["Se", "2c", 0.25, 0.25, 0.396], ["Se", "2c", 0.25, 0.25, 0.8141], ["F", "2a", 0.75, 0.25, 0]], "relaxed_in": "r²SCAN+rVV10", "starting_structure": "a calculated one, made by putting other elements into a structure from the Materials Project or the Crystallography Open Database and relaxing it with the learned potential PET-OMat"}, "ground_state": {"method": "r²SCAN+rVV10", "program": "dft", "energy_above_hull_meV_per_atom": 7, "magnetic_order": "none"}, "notes_on_the_results": {"notes": ["Spin–orbit coupling takes much of HSE06's gap, so this spectrum, which lacks it, may be far from the real one.", "Every transition is moved up by 0.16 eV, which makes the least direct gap 1.00 eV, as in HSE06. That is also its band gap.", "The transition across r²SCAN+rVV10's least direct gap, at a point near k = (0.47, 0, 0.02), is allowed: its Kane energy 2|p|²/m is 1.94 eV, as a mean over polarisations (2.9 across c and 0.00 along c).", "Some polarisation reaches 1 per μm at 1.00 eV, and at 1.72 eV all of them do, a spread of 0.72 eV. By axis, it is first reached at 1.00 eV across c and 1.72 eV along c.", "Up to 8 eV, the mean ε₂, smoothed, has peaks of 23 at 2.0 eV, 9.6 at 4.5 eV and 5.3 at 6.2 eV.", "Light of 589 nm lies above the direct gap, so the index there is the real part of a complex one, which we haven't tested and which can change fast with the wavelength. The mean index doesn't rise from 656 nm to 486, where it is 4.82 and 2.28, so it has no Abbe number.", "Sunlight (AM1.5G) offers 48.0 mA/cm² above the band gap of 1.00 eV, of which a film 500 nm thick on a mirror, with no reflection at its front, absorbs 47.7. With only the radiative loss of a perfect absorber with that gap, a film's efficiency would be 31.3%.", "Spin–orbit coupling, which is left out, narrows the least direct gap by 0.53 eV, and may move the onsets by as much. A solar cell's efficiency could be far from this one.", "Spin–orbit coupling may invert these bands, which would make this spectrum's edge false."]}, "run_times": {"this_property": ["HSE06 single point with band energies (10 atoms, 98 k-points, bands at 4 k-points): 43 s on 16 vCPUs (AMD EPYC).", "r²SCAN+rVV10 single point with independent-particle optics, 2 runs (10 atoms, 144 k-points): 30 s (1 k-point for the optics, 26 empty bands) and 3.9 min (56 empty bands) on 4 vCPUs (AMD EPYC).", "Together these used 29 vCPU-minutes."]}}